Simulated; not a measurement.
{"material": "amorphous Si₉₄Y₆ oxynitride with 35% N", "nominal_atomic_percent": {"N": 21.92, "O": 40.72, "Si": 35.12, "Y": 2.24}, "how_its_cells_were_made": "The learned potential PET-MAD-S 1.6 cooled 6 melts of about 101 atoms (starting temperature 4000 to 4500 K) at 87 to 99 K/ps, with its pressure corrected to DFT's, to 45% of their starting temperature, and then to 300 K in a few ps. VASP, in r²SCAN+rVV10 without spin, then relaxed each glass's atoms and volume at 0 K. Springs kept the hot anions from pairing. So fast a quench leaves more disorder than a real glass has, and the composition may really crystallise or unmix.", "cell": "Number 4 of 6. One cell's values scatter about the glass's.", "atoms_in_the_cell": {"N": 22, "O": 42, "Si": 36, "Y": 2}, "structure": {"method": "A learned potential's quench, last relaxed in r²SCAN+rVV10 by our DFT code.", "cubic_cell_side_angstrom": 10.985, "positions_angstrom": {"N": [[6.54, 3.63, 4.1], [8.6, 3.21, 1.29], [0.46, 0.3, 6.72], [1.29, 9.54, 5.27], [5.97, 2.89, 0.15], [0.05, 5.1, 1.18], [3.26, 0.79, 6.05], [6.61, 5.02, 1.92], [3.86, 3.04, 4.49], [3.49, 5.99, 4.55], [10.82, 6.55, 5.78], [4.36, 0.65, 3.27], [1.67, 0.8, 3.54], [5.86, 1.99, 6.26], [9.88, 0.7, 2.41], [2.84, 8.28, 10.19], [7.24, 5.44, 10.54], [0.25, 2.83, 1.95], [10.12, 3.0, 10.2], [2.64, 4.24, 2.37], [2.64, 9.43, 7.6], [5.18, 4.77, 6.25]], "O": [[1.26, 7.29, 7.84], [4.76, 6.33, 8.42], [7.17, 10.78, 9.22], [3.13, 0.2, 10.3], [7.63, 2.36, 9.15], [6.33, 6.33, 4.24], [9.66, 0.75, 8.75], [5.27, 10.54, 7.3], [6.91, 10.03, 0.79], [6.55, 8.51, 8.16], [1.23, 1.21, 9.0], [10.64, 2.81, 7.56], [0.46, 9.18, 9.42], [7.16, 1.14, 2.42], [5.1, 7.45, 6.19], [7.07, 7.58, 1.38], [6.08, 4.08, 8.64], [10.78, 7.01, 3.02], [9.87, 7.18, 8.73], [8.94, 9.2, 10.27], [1.95, 7.03, 1.4], [3.06, 9.29, 3.52], [4.91, 1.67, 8.7], [2.36, 2.87, 10.5], [3.37, 4.08, 8.35], [8.79, 5.46, 3.91], [0.85, 4.64, 8.98], [10.54, 7.6, 0.36], [4.69, 6.73, 0.63], [7.2, 6.2, 7.69], [1.13, 0.74, 0.74], [8.61, 0.81, 0.1], [10.14, 8.87, 6.93], [0.41, 4.71, 3.92], [0.32, 9.61, 2.78], [8.53, 9.24, 2.68], [9.02, 4.67, 8.48], [5.79, 9.27, 3.05], [5.06, 9.59, 9.85], [2.77, 5.51, 10.42], [4.02, 9.69, 1.24], [9.65, 10.27, 4.76]], "Si": [[7.05, 9.03, 2.06], [2.09, 10.61, 6.57], [5.95, 9.93, 8.59], [4.73, 4.78, 7.87], [10.71, 9.99, 5.92], [0.01, 1.27, 7.97], [4.79, 1.08, 7.04], [6.27, 6.31, 0.83], [2.31, 4.23, 9.6], [8.99, 1.79, 9.77], [0.57, 1.23, 2.22], [6.03, 2.55, 9.49], [1.86, 8.59, 8.79], [3.08, 6.89, 0.21], [10.42, 3.89, 8.76], [7.2, 5.07, 3.59], [0.32, 6.75, 1.48], [9.77, 10.15, 3.14], [10.2, 8.27, 9.93], [7.89, 10.33, 10.58], [5.9, 7.19, 7.6], [10.35, 5.94, 4.25], [1.95, 1.28, 10.44], [7.52, 5.16, 8.87], [3.21, 4.49, 3.86], [1.0, 4.25, 2.43], [5.51, 3.28, 5.37], [10.22, 3.64, 0.84], [10.62, 7.33, 7.25], [3.26, 1.36, 4.36], [5.05, 6.12, 5.2], [8.53, 1.54, 1.8], [4.37, 10.04, 2.78], [7.17, 4.01, 0.65], [1.61, 10.05, 3.68], [3.7, 9.72, 10.66]], "Y": [[2.29, 7.55, 5.81], [5.45, 2.44, 2.45]]}}, "density": {"method": "The volume that VASP's r²SCAN+rVV10 gave after the learned potential's quench.", "known_error": "It was 4% from the measured density (root mean square) in 45 oxide glasses and dense films.", "g_per_cm3": 2.72}, "thermal_conductivity": {"method": "Calculated by the harmonic theory of Allen and Feldman, in r²SCAN+rVV10 without spin, by our plane-wave PAW DFT code. That relaxed the cell's atoms again at its volume, to 0.003 eV/Å, and found its force constants by perturbation theory, at 500 eV and Γ. They were interpolated to 4×4×4 wavevectors, with the long-ranged forces of the Born charges. A mode's diffusivity sums its couplings to the others by the heat flux, and we gave that sum's delta function a Gaussian's standard deviation of 1.5 meV, which is four spacings of the lower half of the modes. The modes have Bose–Einstein statistics, and the structure is frozen at every temperature. Anharmonicity, the long free paths of sound waves, any electrons' heat and a film's interfaces are left out.", "known_error": "It usually reads low, and it failed its check on films. For about 55 bulk oxide glasses at room temperature, it gave a median 0.8 of the measured value, and 0.65 to 1.1 for eight in ten. About a quarter of those were measured as diffusivities, which we multiplied by our own heat capacities. For 19 oxide and nitride films the median was 0.8 too, but that range was 0.5 to 1.6, and it predicted the changes between one laboratory's films no better than assuming none. In–Zn and In–Ga–Zn oxides read 0.45 to 0.75, and no oxide of Hf or Zr could be checked. Other temperatures are nearly unchecked, and the cold values can be much lower still, as Si₃N₄'s was at 100 K.", "at_300_k_w_per_m_k": 1.03, "along_x_y_and_z_at_300_k_w_per_m_k": [1.05, 1.01, 1.03], "by_temperature_w_per_m_k": {"100 K": 0.447, "150 K": 0.668, "200 K": 0.827, "250 K": 0.943, "300 K": 1.03, "400 K": 1.15, "500 K": 1.23, "600 K": 1.28}}, "dielectric_response": {"method": "Perturbation theory in r²SCAN+rVV10 by our DFT code, on a shifted 2×2×2 mesh, with the ions' part from the harmonic modes at Γ. One soft mode can dominate that part in a cell.", "known_error": "These weren't themselves checked against measurements. In 356 oxide cells both constants were a median 2% above those of a method in VASP, whose static constant erred by about 25% against measured oxides. That one was 1.6 to 1.8 times too high for five of nine films with much La or Zr, and only 0.4 to 0.6 of the four highest measured constants, those of Nb₂O₅, SrTa₂O₆, LaLuO₃ and a bismuth borate.", "electronic_dielectric_constant": 2.88, "static_dielectric_constant": 6.14, "mean_born_charges_e": {"N": -2.14, "O": -1.79, "Si": 3.21, "Y": 3.4}}, "run_times": ["r²SCAN+rVV10 relaxation, perturbation theory with a field and Allen–Feldman sums in our DFT code (102 atoms): 470 s on 16 vCPUs (AMD EPYC)."]}